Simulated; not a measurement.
{"formula": "InGa2Te3", "space_group": "C2/m", "property": "one free layer's structure and bands, and the energy to peel it off the crystal", "method": {"name": "r²SCAN+rVV10, with HSE06 for the gap that is marked so", "program": "dft", "known_error": "In our tests its exfoliation energies lay within the wide scatter of measurements for three crystals and 35% under the one measurement for a fourth, the gaps of 11 monolayers were on average a fifth narrower than tunnelling spectra give on a substrate (which itself narrows them), and the ionisation energies of three dichalcogenides were within 0.15 eV of the usual values on a substrate, so that with the narrow gaps their affinities came out 0.4 to 0.6 eV too large, while wide-gap BN's ionisation energy was 1.5 eV too small. Those tests were all without HSE06."}, "notes": ["Here k is in the reciprocal vectors of the layer's cell.", "The layer's other figures leave out spin–orbit coupling.", "The shortest contact between the crystal's layers is Te–Te.", "The layer was relaxed with about 14 Å of vacuum between its images, keeping its symmetry, and wasn't tested for distortions or unstable vibrations. Its cell is converged to about 0.3% by its stress, with any steps made between relaxations in fixed cells.", "The space group and the ground state are the bulk crystal's, as are the sizes of the errors in the later notes, though their warnings about the method hold for the layer too.", "The remaining notes are on the crystal's structure and ground state.", "The gap in r²SCAN+rVV10 is typically 20 to 30% too narrow, by our tests."], "caution": "Some of these results are doubtful; see the notes after them.", "structure": {"free_layer": {"layer_group_in_its_standard_setting": "c2/m11", "cell": {"a": 4.137, "b": 12.079, "gamma": 99.86}, "columns": ["element", "x", "y", "height_Å"], "atoms": [["In", 0.816, 0.632, -1.096], ["In", 0.184, 0.368, 1.096], ["Ga", 0.1822, 0.3644, -1.508], ["Ga", 0.5493, 0.0986, -0.295], ["Ga", 0.4507, 0.9014, 0.295], ["Ga", 0.8178, 0.6356, 1.508], ["Te", 0.7238, 0.4475, -2.884], ["Te", 0.3891, 0.7781, -1.941], ["Te", 0.0722, 0.1444, -1.928], ["Te", 0.9278, 0.8556, 1.928], ["Te", 0.6109, 0.2219, 1.941], ["Te", 0.2762, 0.5525, 2.884]], "relaxed_in": "r²SCAN+rVV10"}, "bulk_crystal": {"cell": {"a": 17.896, "b": 4.152, "c": 10.808, "beta": 105.94}, "sites": [["In", "4i", 0.1398, 0, 0.4216], ["Ga", "4i", 0.243, 0, 0.2928], ["Ga", "4i", 0.4387, 0, 0.9159], ["Te", "4i", 0.1509, 0, 0.0534], ["Te", "4i", 0.1604, 0, 0.6903], ["Te", "4i", 0.4665, 0, 0.6842]], "relaxed_in": "r²SCAN+rVV10", "starting_structure": "a calculated one, made by putting other elements into a structure from the Materials Project or the Crystallography Open Database and relaxing it with the learned potential PET-OMat"}}, "values": {"exfoliation_energy_meV_per_Å2": 14.3, "exfoliation_energy_meV_per_atom": 59, "layer_band_gap_eV": 1.63, "layer_gap_is_direct": true, "layer_valence_top_at": "k = (0, 0.5)", "layer_conduction_bottom_at": "k = (0, 0.5)", "layer_band_gap_hse06_eV": 2.01, "layer_band_gap_with_spin_orbit_eV": 1.55, "layer_ionisation_energy_eV": 5.24, "layer_electron_affinity_eV": 3.61, "layer_magnetic_order": "none", "layer_thickness_between_outermost_nuclei_Å": 5.77, "layer_strain_when_freed_percent": {"least": -0.7, "greatest": -0.3}, "layer_spacing_in_the_crystal_Å": 7.76, "shortest_contact_between_layers_Å": 3.97}, "ground_state": {"method": "r²SCAN+rVV10", "program": "dft", "energy_above_hull_meV_per_atom": 18, "magnetic_order": "none"}, "notes_on_the_results": {"notes": ["Where the edges lie is less sure than the gap, since other valleys may come close.", "In HSE06, by the DFT code, at the same positions and without spin–orbit coupling, the layer's gap is 2.01 eV, direct or nearly so. The crystal's gap in HSE06 is 1.62 eV.", "In the DFT code's r²SCAN+rVV10, the layer's gap is 1.55 eV with spin–orbit coupling and 1.63 eV without."]}, "run_times": {"this_property": ["r²SCAN+rVV10 single point, 6 runs (12 atoms): from 20 s (12 k-points, cell with vacuum) to 27 s (48 k-points) on 4 vCPUs (AMD EPYC), summing to 2.3 min.", "r²SCAN+rVV10 single point, 5 runs (12 atoms, 48 k-points): 9 to 15 s each on 16 vCPUs (AMD EPYC), summing to 58 s.", "r²SCAN+rVV10 relaxation in a fixed cell, 4 runs (12 atoms, 12 k-points, cell with vacuum, 5 steps): 16 to 19 s each on 16 vCPUs (AMD EPYC), summing to 70 s.", "r²SCAN+rVV10 single point with band energies, 4 runs (12 atoms, 12 k-points): from 13 s (bands at 15 k-points, cell with vacuum) to 24 s (bands at 36 k-points) on 16 vCPUs (AMD EPYC), summing to 71 s.", "HSE06 single point with band energies, 2 runs (12 atoms): 36 s (12 k-points, bands at 3 k-points, cell with vacuum) and 64 s (60 k-points, bands at 6 k-points) on 32 vCPUs.", "r²SCAN+rVV10+SOC single point with band energies (12 atoms, 12 k-points, bands at 9 k-points, cell with vacuum): 30 s on 16 vCPUs (AMD EPYC).", "Together these used 2.1 vCPU-hours."]}}